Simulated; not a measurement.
{"material": "amorphous Si₆₀Sr₄₀ oxynitride with 8% N", "family": "silicate, aluminate and oxynitride glasses", "design": {"Al": 0, "Mg": 0, "Sr": 40, "La": 0, "Y": 0, "Sc": 0, "Ta": 0, "Ti": 0, "nitrogen": 8}, "nominal_atomic_percent": {"Si": 23.64, "Sr": 15.76, "O": 55.76, "N": 4.85}, "method": "A learned potential (a NEP fitted to r²SCAN) cooled 16 melts of about 401 atoms from 3824 K at 7 K/ps in LAMMPS. Anions were kept from pairing in the melts, and any percentage of N in the name is of the anions. The densities and neighbours are the potential's, at 300 K, over the 16 that stayed amorphous. The mean coordination counts the anions around a cation, which lie within 2.1 Å of Si and 3.3 Å of Sr, or 0.1 Å more for nitrogen. The neighbours are counted in the same way. The rest are means over small cells, which the potential quenched faster. r²SCAN in the DFT code relaxed the atoms without spin, in a cell whose volume the potential had set, and HSE06 was run on the result. A gap lies between a cell's highest filled and lowest empty levels at Γ, so tail and defect states count. The formation energy is from the elements' crystals and O₂ and N₂ molecules, with no correction. The quench is many orders of magnitude faster than any real melt's, and the glass has no hydrogen or pores, so a deposited film may be denser or lighter. This composition may crystallise, unmix or lose nitrogen when it is really melted.", "check_against_measurements": {"summary": "This method's density was compared with 56 measurements on bulk silicate, aluminate and oxynitride glasses, of which 23 were new after the potential's last refit. It was 4% low on average and 11% low at worst, in the only glass with Ta, and a change between two glasses was off by 3.7% (root mean square). Only one glass had Ti, and every one with nitrogen also had Mg, Sr, Sc, Y or La. The number density is the same quantity over the known mean mass, so it has the same errors. No deposited film was compared, and nor was any gap, formation energy or coordination number.", "properties": {"density": {"bar": "met", "least_change_taken_as_resolved": "8%"}, "number density": {"bar": "met", "least_change_taken_as_resolved": "8%"}}}, "density_g_per_cm3": {"mean": 3.337, "standard_error": 0.008}, "atoms_per_nm3": {"mean": 66.888, "standard_error": 0.164}, "mean_coordination": {"mean": 5.161, "standard_error": 0.011}, "formation_energy_ev_per_atom": {"mean": -2.937, "standard_error": 0.006}, "r2scan_gap_ev": {"mean": 3.871, "standard_error": 0.1}, "hse06_gap_ev": {"mean": 4.805, "standard_error": 0.109}, "each_glass_density_g_per_cm3": [3.292, 3.289, 3.347, 3.335, 3.299, 3.343, 3.38, 3.35, 3.374, 3.32, 3.33, 3.289, 3.392, 3.372, 3.325, 3.35], "neighbours": {"Si": {"O": {"number": 3.534, "distance_angstrom": 1.644}, "N": {"number": 0.472, "distance_angstrom": 1.702}}, "Sr": {"O": {"number": 6.441, "distance_angstrom": 2.675}, "N": {"number": 0.452, "distance_angstrom": 2.834}}}, "small_cells": {"asked": 6, "relaxed": 6, "with_hse06": 6, "whose_relaxation_ended_early": 0, "with_crystalline_order": 0}, "run_times": ["a learned potential's quench at 7 K/ps in LAMMPS, 4 melts to a run, 4 runs (399 to 401 atoms): 2,078 to 3,689 s each on 4 vCPUs (AMD EPYC, Intel Xeon).", "a learned potential's quench of 6 small cells in LAMMPS (81 atoms): 128 s on 4 vCPUs (AMD EPYC).", "r²SCAN relaxation, 6 runs (79 to 81 atoms): 42 to 92 s each on 16 vCPUs (Intel Xeon).", "r²SCAN single point, 6 runs (79 to 81 atoms): 9 to 19 s each on 16 vCPUs (Intel Xeon).", "HSE06 single point, 6 runs (79 to 81 atoms): 11 to 42 s each on 16 vCPUs (AMD EPYC, Intel Xeon)."]}